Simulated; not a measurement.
{"material": "Hf₅Ga₃ on InAlAs₂(001)", "family": "metallic compounds on III–V and II–VI semiconductors", "design": {"semiconductor": "InAlAs2", "face": "(001)", "contact": "Hf5Ga3"}, "name": "Hf₅Ga₃ on InAlAs₂(001)", "semiconductor": "InAlAs2", "semiconductor_face": "(001)", "contact": "Hf5Ga3", "contact_structure": "relaxed from COD 1523286", "contact_space_group": "P6_3/mcm", "spin": "none, so any magnetic order is left out", "terminating_element": null, "segregated_element": null, "method": "Periodic cells of alternating semiconductor and contact, each with two interfaces and its own orientation of the contact, which takes the strain. The learned potential PET-MAD chose each cell's endings and arrangement. Our DFT code then relaxed all but the semiconductor's middle in r²SCAN (PAW, 480 eV). A barrier joins r²SCAN's Fermi level to the bulk's HSE06 band edges through the electrostatic potential in that middle, with spin–orbit coupling in the valence edge. It and the interface energy are means of the cell's two interfaces. The interface energy is against the bulk semiconductor and the strained contact, whose strain energy is the learned potential's, at the chemical potentials given, which are in the middle of any range that is left free, and against the pure element for any added atoms. That with no reservoir has each cell at the potentials that favour it least, of those that the two crystals allow with the difference between the two mixed elements held as given. A relaxation has settled once its forces are under 0.12 eV/Å and the next step promises under 0.03 eV, or once they are under 0.35 eV/Å and two steps have gained under 0.03 eV.", "check_against_measurements": {"summary": "This method failed its comparison with measurements on such contacts. Against 47 published barriers of cleanly laid contacts on III–V crystals, nearly all pure metals and two on an antimony-covered face, it was 0.30 eV off (root mean square), and 0.19 eV too low on average. The difference between two contacts on one crystal was 0.22 eV off, which is worse than the 0.17 eV of predicting none, though the difference between two semiconductors under one metal did beat that. These compounds, the ordered alloys and interface energies are unchecked. So these values are this method's, and aren't known to be a real contact's.", "properties": {}}, "notes": ["arsenic's chemical potential is against its layers as r²SCAN relaxed them, which lie much further apart than in grey arsenic", "every interface is clean and at 0 K; the search lets the outer 3 to 4 Å of each crystal mix, which for a reactive metal can take up most or all of the contact, as that may be only 11 Å thick", "the search is short and can miss the lowest arrangement, and the barriers have no image lowering or band bending", "the k-mesh is shifted to leave out the zone's centre, so states at a band's very edge aren't sampled; a negative barrier means that the Fermi level lies in the band, and its size is rough", "VASP supplied the band edges' small steps from the k-mesh to the true extrema, and the spin–orbit shift", "the two mixed elements' chemical potentials differ as the energies of formation of InAs and AlAs do, or as nearly as the contact allows", "InAlAs₂ is an ordered crystal, which stands for the alloy with equal parts"], "caution": "Some of these results are doubtful; see the notes after them.", "electron_barrier_eV": 0.52, "hole_barrier_eV": 0.84, "hse06_band_gap_eV": 1.36, "interface_energy_J_per_m2": -0.06, "interface_energy_with_no_reservoir_J_per_m2": 0.48, "values_are": "means over the cells", "cells_without_a_result": 0, "barrier_standard_error_eV": 0.13, "barrier_standard_error_is": "from the difference between a cell's two interfaces", "chemical_potentials_against_the_elements_eV": {"In": -0.37, "Al": -0.85, "As": -0.37, "Hf": -0.41, "Ga": -0.68}, "cells": [{"contact_face": "(10-11)", "contact_strains_percent": [4.4, -7.0], "area_angstrom2": 69.1, "formula": "Al15As36Ga15Hf31In16", "electron_barrier_eV": 0.46, "hole_barrier_eV": 0.9, "interface_energy_J_per_m2": -0.03, "rough_electron_barriers_at_the_semiconductors_upper_and_lower_faces_from_the_field_in_its_middle_eV": [0.29, 0.64], "k_mesh": [4, 4, 1], "largest_force_eV_per_angstrom": 0.063, "relaxation_settled": true, "thickest_mixed_layer_angstrom": 1.0, "contact_atoms": 46, "contact_atoms_over_3.6_angstrom_from_the_semiconductors": 22, "structure_from_the_learned_potential": {"lattice_angstrom": [[-8.311, 0.0, 0.0], [-4.156, -8.311, 0.0], [0.617, -1.207, 36.941]], "species": ["Hf", "Hf", "Ga", "Hf", "Ga", "Hf", "Hf", "Ga", "Hf", "Hf", "As", "As", "As", "Hf", "As", "Hf", "In", "In", "In", "As", "As", "As", "In", "Al", "Al", "Al", "Al", "As", "As", "As", "As", "As", "In", "In", "In", "In", "As", "As", "As", "As", "Al", "Al", "Al", "Al", "As", "As", "As", "As", "In", "In", "In", "In", "As", "As", "As", "As", "Al", "Al", "Al", "Al", "As", "As", "As", "As", "In", "In", "In", "In", "As", "As", "As", "As", "Al", "Al", "Al", "Hf", "As", "As", "Hf", "As", "As", "Hf", "Hf", "Hf", "Ga", "Hf", "Ga", "Hf", "Ga", "Hf", "Hf", "Hf", "Ga", "Ga", "Hf", "Ga", "Hf", "Hf", "Hf", "Hf", "Ga", "Hf", "Ga", "Ga", "Hf", "Hf", "Hf", "Hf", "Ga", "Ga", "Hf", "Ga", "Hf"], "cartesian_positions_angstrom": [[-12.805, -8.278, -15.299], [-6.708, -3.927, -15.228], [-10.25, -7.434, -14.793], [-11.88, -5.324, -14.363], [-4.384, -2.648, -14.308], [-9.868, -2.877, -13.956], [-7.536, -8.661, -13.121], [-6.051, -6.287, -13.689], [-6.58, -1.42, -13.193], [-8.932, -5.891, -13.029], [-13.228, -9.046, -12.693], [-7.688, -3.709, -12.65], [-10.878, -4.406, -11.802], [-5.166, -4.049, -12.076], [-9.677, -8.05, -11.443], [-12.09, -6.886, -11.827], [-2.429, -1.613, -10.398], [-6.304, -2.119, -10.099], [-6.624, -6.689, -10.722], [-4.268, -6.306, -8.85], [-4.212, -2.094, -8.491], [-8.541, -2.041, -8.768], [-10.106, -6.031, -9.625], [-8.3, -4.018, -7.241], [-4.177, -4.228, -7.31], [-8.303, -8.33, -7.149], [-0.032, -0.02, -7.346], [-7.906, -6.184, -8.409], [-10.406, -4.181, -5.937], [-6.221, -4.138, -5.906], [-10.442, -8.302, -5.929], [-6.194, -8.315, -5.889], [-10.389, -6.233, -4.298], [-6.233, -6.233, -4.298], [-6.233, -2.078, -4.298], [-2.078, -2.078, -4.298], [-8.311, -6.233, -2.695], [-4.156, -6.233, -2.695], [-4.156, -2.078, -2.695], [-8.311, -2.078, -2.695], [-8.311, -4.156, -1.348], [-4.156, -4.156, -1.348], [-8.311, -8.311, -1.348], [0.0, 0.0, -1.348], [-10.389, -4.156, 0.0], [-6.233, -4.156, 0.0], [-10.389, -8.311, 0.0], [-6.233, -8.311, 0.0], [-10.389, -6.233, 1.603], [-6.233, -6.233, 1.603], [-6.233, -2.078, 1.603], [-2.078, -2.078, 1.603], [-8.311, -6.233, 3.206], [-4.156, -6.233, 3.206], [-4.156, -2.078, 3.206], [-8.311, -2.078, 3.206], [-8.311, -4.156, 4.554], [-4.156, -4.156, 4.554], [-8.311, -8.311, 4.554], [0.0, 0.0, 4.554], [-10.361, -4.238, 5.881], [-6.258, -4.091, 5.88], [-10.403, -8.333, 5.958], [-6.227, -8.276, 5.941], [-1.968, -2.147, 7.409], [-6.352, -6.117, 7.485], [-10.367, -6.266, 7.562], [-6.34, -2.091, 7.596], [-4.058, -2.177, 8.925], [-4.248, -6.289, 9.043], [-8.355, -6.024, 9.23], [-8.376, -2.266, 9.461], [-3.512, 0.038, 9.915], [-0.965, 0.005, 10.198], [-4.259, -4.211, 10.275], [-8.648, -4.412, 11.517], [-4.956, -0.428, 11.747], [-6.11, -4.117, 11.916], [-7.249, -1.599, 11.882], [-2.812, -4.794, 12.289], [-4.453, -7.775, 12.568], [-4.133, -2.665, 13.024], [-10.271, -7.02, 13.309], [-7.041, -8.12, 13.268], [-1.296, -2.218, 13.433], [-5.038, -5.66, 13.973], [-7.998, -5.76, 14.139], [-7.165, -3.179, 14.353], [-5.483, -1.089, 14.746], [-10.297, -4.536, 15.127], [-8.079, -0.298, 15.213], [-2.847, -1.576, 15.716], [-4.622, -3.69, 15.755], [-6.184, -7.329, 16.119], [-9.109, -7.359, 16.275], [-8.782, -2.715, 16.746], [-7.048, -4.806, 16.639], [-6.188, -1.868, 17.423], [-3.877, -6.223, 17.239], [-2.982, -3.202, 18.07], [-9.571, -5.341, 17.946], [-0.953, -0.711, 18.454], [-3.89, -0.7, 18.422], [-5.411, -4.376, 18.886], [-7.133, -6.516, 18.826], [-8.044, -3.537, 19.619], [-10.332, -7.857, 19.462], [-2.899, -4.956, 20.203], [-4.641, -7.05, 20.21], [-2.019, -2.44, 20.79], [-4.991, -2.357, 20.581], [-8.756, -6.032, 21.147], [-7.057, -8.222, 21.15]]}, "structure_relaxed_in_r2scan": {"lattice_angstrom": [[-8.311, 0.0, 0.0], [-4.156, -8.311, 0.0], [1.312, -0.852, 37.284]], "species": ["Hf", "Hf", "Ga", "Hf", "Ga", "Hf", "Hf", "Ga", "Hf", "Hf", "As", "As", "As", "Hf", "As", "Hf", "In", "In", "In", "As", "As", "As", "In", "Al", "Al", "Al", "Al", "As", "As", "As", "As", "As", "In", "In", "In", "In", "As", "As", "As", "As", "Al", "Al", "Al", "Al", "As", "As", "As", "As", "In", "In", "In", "In", "As", "As", "As", "As", "Al", "Al", "Al", "Al", "As", "As", "As", "As", "In", "In", "In", "In", "As", "As", "As", "As", "Al", "Al", "Al", "Hf", "As", "As", "Hf", "As", "As", "Hf", "Hf", "Hf", "Ga", "Hf", "Ga", "Hf", "Ga", "Hf", "Hf", "Hf", "Ga", "Ga", "Hf", "Ga", "Hf", "Hf", "Hf", "Hf", "Ga", "Hf", "Ga", "Ga", "Hf", "Hf", "Hf", "Hf", "Ga", "Ga", "Hf", "Ga", "Hf"], "cartesian_positions_angstrom": [[-13.538, -8.72, -15.587], [-7.507, -4.346, -15.591], [-10.927, -7.884, -15.066], [-12.628, -5.816, -14.85], [-5.162, -3.15, -14.727], [-10.611, -3.302, -14.409], [-8.368, -9.103, -13.784], [-6.804, -6.76, -14.04], [-7.307, -1.817, -13.518], [-9.543, -6.259, -13.376], [-14.158, -9.554, -12.934], [-8.456, -4.011, -12.867], [-11.675, -4.897, -12.38], [-5.949, -4.542, -12.504], [-10.183, -8.451, -11.775], [-12.83, -7.405, -12.302], [-1.779, -0.968, -10.043], [-6.003, -2.598, -10.269], [-6.18, -6.235, -10.1], [-4.044, -6.201, -8.505], [-3.918, -1.986, -8.721], [-8.092, -2.035, -8.655], [-10.321, -6.21, -10.179], [-8.229, -4.056, -7.249], [-3.976, -4.045, -7.281], [-8.242, -8.318, -7.257], [0.158, -0.013, -7.219], [-8.262, -6.177, -8.544], [-10.281, -4.139, -5.87], [-6.116, -4.134, -5.936], [-10.278, -8.313, -5.857], [-6.144, -8.302, -5.914], [-10.389, -6.233, -4.298], [-6.233, -6.233, -4.298], [-6.233, -2.078, -4.298], [-2.078, -2.078, -4.298], [-8.311, -6.233, -2.695], [-4.156, -6.233, -2.695], [-4.156, -2.078, -2.695], [-8.311, -2.078, -2.695], [-8.311, -4.156, -1.348], [-4.156, -4.156, -1.348], [-8.311, -8.311, -1.348], [0.0, 0.0, -1.348], [-10.389, -4.156, 0.0], [-6.233, -4.156, 0.0], [-10.389, -8.311, 0.0], [-6.233, -8.311, 0.0], [-10.389, -6.233, 1.603], [-6.233, -6.233, 1.603], [-6.233, -2.078, 1.603], [-2.078, -2.078, 1.603], [-8.311, -6.233, 3.206], [-4.156, -6.233, 3.206], [-4.156, -2.078, 3.206], [-8.311, -2.078, 3.206], [-8.311, -4.156, 4.554], [-4.156, -4.156, 4.554], [-8.311, -8.311, 4.554], [0.0, 0.0, 4.554], [-10.361, -4.227, 5.876], [-6.256, -4.066, 5.875], [-10.4, -8.325, 5.947], [-6.23, -8.283, 5.943], [-1.936, -2.154, 7.433], [-6.361, -6.102, 7.464], [-10.346, -6.254, 7.558], [-6.333, -2.07, 7.608], [-4.055, -2.184, 8.916], [-4.243, -6.256, 8.995], [-8.342, -6.023, 9.222], [-8.352, -2.212, 9.436], [-3.499, 0.035, 9.908], [-0.932, 0.053, 10.171], [-4.298, -4.211, 10.285], [-8.672, -4.389, 11.57], [-4.906, -0.518, 11.757], [-6.134, -4.11, 11.945], [-7.275, -1.574, 11.954], [-2.827, -4.859, 12.244], [-4.482, -7.738, 12.55], [-4.09, -2.728, 13.07], [-10.263, -7.056, 13.267], [-7.054, -8.155, 13.332], [-1.317, -2.242, 13.448], [-5.11, -5.697, 14.01], [-8.044, -5.744, 14.087], [-7.149, -3.186, 14.387], [-5.474, -1.076, 14.658], [-10.321, -4.537, 15.127], [-8.099, -0.344, 15.169], [-2.905, -1.576, 15.756], [-4.622, -3.748, 15.784], [-6.181, -7.353, 16.098], [-9.146, -7.388, 16.259], [-8.811, -2.728, 16.682], [-7.082, -4.845, 16.624], [-6.21, -1.918, 17.368], [-3.911, -6.246, 17.232], [-2.972, -3.23, 18.075], [-9.6, -5.413, 17.95], [-0.937, -0.752, 18.402], [-3.958, -0.751, 18.399], [-5.468, -4.39, 18.856], [-7.129, -6.58, 18.758], [-8.088, -3.59, 19.567], [-10.365, -7.907, 19.476], [-2.986, -5.037, 20.121], [-4.7, -7.145, 20.207], [-2.055, -2.522, 20.748], [-5.026, -2.408, 20.563], [-8.799, -6.08, 21.07], [-7.102, -8.281, 21.047]]}}, {"contact_face": "(11-21)", "contact_strains_percent": [-4.7, -5.3], "area_angstrom2": 86.3, "formula": "Al20As47Ga18Hf39In20", "electron_barrier_eV": 0.58, "hole_barrier_eV": 0.78, "interface_energy_J_per_m2": -0.1, "rough_electron_barriers_at_the_semiconductors_upper_and_lower_faces_from_the_field_in_its_middle_eV": [0.38, 0.79], "k_mesh": [4, 4, 1], "largest_force_eV_per_angstrom": 0.115, "relaxation_settled": true, "thickest_mixed_layer_angstrom": 1.6, "contact_atoms": 57, "contact_atoms_over_3.6_angstrom_from_the_semiconductors": 27, "structure_from_the_learned_potential": {"lattice_angstrom": [[4.156, 8.311, 0.0], [-8.311, 4.156, 0.0], [0.444, 2.427, 37.272]], "species": ["Ga", "Ga", "Ga", "Hf", "Hf", "Ga", "Ga", "Ga", "Hf", "Hf", "Hf", "Hf", "Hf", "Hf", "Hf", "As", "Hf", "As", "As", "As", "As", "As", "Hf", "In", "In", "In", "In", "In", "As", "As", "As", "As", "As", "Al", "Al", "Al", "Al", "Al", "As", "As", "As", "As", "As", "In", "In", "In", "In", "In", "As", "As", "As", "As", "As", "Al", "Al", "Al", "Al", "Al", "As", "As", "As", "As", "As", "In", "In", "In", "In", "In", "As", "As", "As", "As", "As", "Al", "Al", "Al", "Al", "Al", "As", "As", "As", "As", "As", "In", "In", "In", "In", "In", "As", "As", "As", "As", "As", "Al", "Al", "Al", "Al", "Al", "As", "As", "As", "As", "As", "As", "Hf", "Hf", "Hf", "Hf", "Hf", "Hf", "Hf", "Hf", "Ga", "Ga", "Ga", "Hf", "Hf", "Ga", "Ga", "Ga", "Hf", "Hf", "Hf", "Hf", "Hf", "Hf", "Hf", "Hf", "Ga", "Ga", "Ga", "Hf", "Hf", "Ga", "Ga", "Ga", "Hf", "Hf", "Hf", "Hf", "Hf", "Hf", "Hf", "Hf"], "cartesian_positions_angstrom": [[-6.706, 7.184, -15.737], [-1.744, 8.87, -15.678], [-3.266, 5.191, -15.354], [-0.679, 4.363, -15.347], [-4.84, 2.99, -15.289], [-2.24, 2.196, -15.126], [0.373, 6.926, -14.936], [-7.195, 4.395, -14.92], [2.796, 7.863, -14.394], [2.036, 4.926, -13.801], [-1.98, 6.722, -13.538], [-5.257, 5.655, -13.507], [0.011, 9.219, -13.498], [-2.986, 10.15, -13.435], [0.128, 2.264, -13.359], [-4.176, 7.891, -13.219], [-2.656, 3.75, -12.819], [-0.256, 4.786, -12.58], [-5.126, 3.239, -12.356], [-1.907, 1.088, -12.076], [-5.041, 10.786, -11.983], [-1.562, 8.374, -11.468], [0.756, 7.068, -11.516], [-6.367, 6.383, -10.575], [-2.468, 5.777, -10.44], [-2.143, 10.508, -10.022], [-2.121, 2.767, -9.953], [2.325, 5.014, -9.861], [-0.047, 6.243, -8.918], [-4.318, 6.21, -8.648], [0.043, 2.108, -8.644], [-0.02, 10.419, -8.49], [-4.15, 10.377, -8.4], [-4.19, 4.198, -7.201], [-4.085, 8.235, -7.186], [-0.059, 0.082, -7.221], [0.038, 4.197, -7.335], [-0.007, 8.244, -7.34], [-6.276, 4.168, -5.884], [-6.222, 8.325, -5.92], [2.023, 8.304, -5.917], [-2.045, 4.182, -5.937], [-2.012, 8.272, -5.893], [-2.078, 10.389, -4.298], [-6.233, 6.233, -4.298], [2.078, 6.233, -4.298], [-2.078, 2.078, -4.298], [-2.078, 6.233, -4.298], [-4.156, 2.078, -2.695], [-4.156, 6.233, -2.695], [-4.156, 10.389, -2.695], [0.0, 2.078, -2.695], [0.0, 6.233, -2.695], [-4.156, 4.156, -1.348], [-4.156, 8.311, -1.348], [0.0, 0.0, -1.348], [0.0, 4.156, -1.348], [0.0, 8.311, -1.348], [-6.233, 4.156, 0.0], [-6.233, 8.311, 0.0], [2.078, 8.311, 0.0], [-2.078, 4.156, 0.0], [-2.078, 8.311, 0.0], [-2.078, 10.389, 1.603], [-6.233, 6.233, 1.603], [2.078, 6.233, 1.603], [-2.078, 2.078, 1.603], [-2.078, 6.233, 1.603], [-4.156, 2.078, 3.206], [-4.156, 6.233, 3.206], [-4.156, 10.389, 3.206], [0.0, 2.078, 3.206], [0.0, 6.233, 3.206], [-4.156, 4.156, 4.554], [-4.156, 8.311, 4.554], [0.0, 0.0, 4.554], [0.0, 4.156, 4.554], [0.0, 8.311, 4.554], [-6.248, 4.176, 5.873], [-6.262, 8.324, 5.974], [2.107, 8.293, 5.877], [-2.064, 4.112, 5.95], [-2.086, 8.31, 5.882], [-2.007, 10.414, 7.432], [-2.131, 6.243, 7.481], [-6.359, 6.192, 7.532], [-1.906, 1.989, 7.536], [2.074, 6.297, 7.556], [0.105, 10.286, 8.986], [-4.052, 10.43, 9.053], [-4.268, 6.177, 9.064], [-0.072, 6.389, 9.103], [0.01, 1.968, 9.443], [-3.913, 4.063, 10.284], [-4.328, 8.318, 10.298], [0.159, 4.3, 10.376], [-0.461, 8.425, 10.57], [-3.903, 12.121, 10.896], [2.19, 5.372, 11.52], [-5.729, 2.986, 11.57], [-2.578, 7.604, 11.817], [-1.863, 4.416, 11.848], [0.97, 9.103, 12.492], [-6.55, 6.545, 12.715], [-0.804, 1.871, 12.706], [-3.755, 3.384, 13.376], [0.418, 4.718, 13.402], [2.637, 7.098, 13.503], [-4.634, 8.209, 13.558], [-1.598, 9.285, 13.599], [-6.934, 3.954, 13.668], [-2.326, 6.139, 14.162], [-4.855, 5.51, 14.713], [0.091, 7.096, 14.705], [-1.47, 3.469, 15.027], [1.14, 9.578, 15.256], [1.099, 2.676, 15.367], [-0.47, 0.437, 15.421], [2.194, 5.095, 15.64], [-1.152, 10.889, 15.723], [-3.691, 10.2, 16.065], [-4.296, 7.102, 16.838], [-1.341, 8.081, 16.809], [-6.437, 4.723, 16.942], [1.771, 7.474, 16.934], [-3.289, 4.142, 16.939], [-0.375, 5.099, 16.934], [-0.98, 2.035, 17.76], [0.651, 9.667, 18.105], [1.47, 2.955, 18.169], [-4.235, 11.786, 18.482], [2.497, 5.396, 18.58], [-1.635, 10.988, 18.645], [-3.208, 8.761, 18.67], [-4.733, 5.102, 19.115], [0.197, 6.734, 19.092], [-2.306, 6.046, 19.482], [-2.913, 3.0, 20.268], [0.02, 3.949, 20.265], [-0.992, 8.903, 20.283], [-5.046, 7.526, 20.304], [2.218, 8.283, 20.324], [-7.299, 5.093, 20.392], [-3.732, 10.331, 21.158]]}, "structure_relaxed_in_r2scan": {"lattice_angstrom": [[4.156, 8.311, 0.0], [-8.311, 4.156, 0.0], [0.426, 2.41, 37.236]], "species": ["Ga", "Ga", "Ga", "Hf", "Hf", "Ga", "Ga", "Ga", "Hf", "Hf", "Hf", "Hf", "Hf", "Hf", "Hf", "As", "Hf", "As", "As", "As", "As", "As", "Hf", "In", "In", "In", "In", "In", "As", "As", "As", "As", "As", "Al", "Al", "Al", "Al", "Al", "As", "As", "As", "As", "As", "In", "In", "In", "In", "In", "As", "As", "As", "As", "As", "Al", "Al", "Al", "Al", "Al", "As", "As", "As", "As", "As", "In", "In", "In", "In", "In", "As", "As", "As", "As", "As", "Al", "Al", "Al", "Al", "Al", "As", "As", "As", "As", "As", "In", "In", "In", "In", "In", "As", "As", "As", "As", "As", "Al", "Al", "Al", "Al", "Al", "As", "As", "As", "As", "As", "As", "Hf", "Hf", "Hf", "Hf", "Hf", "Hf", "Hf", "Hf", "Ga", "Ga", "Ga", "Hf", "Hf", "Ga", "Ga", "Ga", "Hf", "Hf", "Hf", "Hf", "Hf", "Hf", "Hf", "Hf", "Ga", "Ga", "Ga", "Hf", "Hf", "Ga", "Ga", "Ga", "Hf", "Hf", "Hf", "Hf", "Hf", "Hf", "Hf", "Hf"], "cartesian_positions_angstrom": [[-6.689, 7.17, -15.741], [-1.709, 8.868, -15.649], [-3.255, 5.231, -15.31], [-0.668, 4.347, -15.359], [-4.791, 2.991, -15.322], [-2.199, 2.153, -15.102], [0.38, 6.925, -14.907], [-7.153, 4.38, -14.907], [2.83, 7.84, -14.428], [2.058, 4.932, -13.883], [-1.933, 6.726, -13.496], [-5.253, 5.677, -13.48], [0.046, 9.251, -13.445], [-2.951, 10.153, -13.412], [0.148, 2.25, -13.364], [-4.154, 7.902, -13.209], [-2.637, 3.737, -12.808], [-0.225, 4.767, -12.584], [-5.11, 3.236, -12.398], [-1.844, 1.057, -12.092], [-5.027, 10.758, -11.972], [-1.521, 8.381, -11.465], [0.785, 7.037, -11.564], [-6.362, 6.385, -10.559], [-2.512, 5.75, -10.507], [-2.212, 10.492, -10.042], [-2.147, 2.754, -9.947], [2.267, 4.996, -9.817], [-0.092, 6.254, -8.904], [-4.314, 6.217, -8.646], [0.026, 2.088, -8.633], [-0.07, 10.426, -8.496], [-4.196, 10.381, -8.378], [-4.201, 4.202, -7.203], [-4.086, 8.237, -7.183], [-0.069, 0.073, -7.204], [0.028, 4.195, -7.341], [-0.02, 8.246, -7.346], [-6.281, 4.169, -5.872], [-6.229, 8.32, -5.911], [2.009, 8.312, -5.902], [-2.054, 4.175, -5.925], [-2.02, 8.278, -5.878], [-2.078, 10.389, -4.298], [-6.233, 6.233, -4.298], [2.078, 6.233, -4.298], [-2.078, 2.078, -4.298], [-2.078, 6.233, -4.298], [-4.156, 2.078, -2.695], [-4.156, 6.233, -2.695], [-4.156, 10.389, -2.695], [0.0, 2.078, -2.695], [0.0, 6.233, -2.695], [-4.156, 4.156, -1.348], [-4.156, 8.311, -1.348], [0.0, 0.0, -1.348], [0.0, 4.156, -1.348], [0.0, 8.311, -1.348], [-6.233, 4.156, 0.0], [-6.233, 8.311, 0.0], [2.078, 8.311, 0.0], [-2.078, 4.156, 0.0], [-2.078, 8.311, 0.0], [-2.078, 10.389, 1.603], [-6.233, 6.233, 1.603], [2.078, 6.233, 1.603], [-2.078, 2.078, 1.603], [-2.078, 6.233, 1.603], [-4.156, 2.078, 3.206], [-4.156, 6.233, 3.206], [-4.156, 10.389, 3.206], [0.0, 2.078, 3.206], [0.0, 6.233, 3.206], [-4.156, 4.156, 4.554], [-4.156, 8.311, 4.554], [0.0, 0.0, 4.554], [0.0, 4.156, 4.554], [0.0, 8.311, 4.554], [-6.246, 4.177, 5.872], [-6.258, 8.32, 5.969], [2.104, 8.291, 5.877], [-2.065, 4.124, 5.94], [-2.082, 8.305, 5.888], [-2.007, 10.415, 7.438], [-2.11, 6.24, 7.504], [-6.351, 6.188, 7.54], [-1.894, 1.999, 7.524], [2.067, 6.293, 7.564], [0.115, 10.286, 8.976], [-4.05, 10.421, 9.064], [-4.257, 6.173, 9.078], [-0.062, 6.369, 9.148], [0.008, 1.956, 9.412], [-3.925, 4.044, 10.303], [-4.348, 8.311, 10.327], [0.181, 4.236, 10.434], [-0.499, 8.441, 10.596], [-3.966, 12.09, 10.945], [2.202, 5.428, 11.532], [-5.744, 2.927, 11.564], [-2.609, 7.606, 11.859], [-1.879, 4.492, 11.857], [0.963, 9.116, 12.506], [-6.593, 6.587, 12.629], [-0.852, 1.925, 12.737], [-3.738, 3.415, 13.369], [0.377, 4.77, 13.373], [2.643, 7.11, 13.537], [-4.67, 8.147, 13.564], [-1.557, 9.261, 13.619], [-6.896, 3.99, 13.674], [-2.316, 6.129, 14.187], [-4.857, 5.498, 14.747], [0.102, 7.116, 14.713], [-1.471, 3.497, 15.061], [1.144, 9.609, 15.258], [1.1, 2.696, 15.324], [-0.458, 0.454, 15.4], [2.192, 5.111, 15.613], [-1.146, 10.912, 15.712], [-3.679, 10.196, 16.018], [-4.309, 7.103, 16.848], [-1.325, 8.104, 16.806], [-6.441, 4.714, 16.931], [1.79, 7.482, 16.909], [-3.302, 4.137, 16.946], [-0.342, 5.126, 16.907], [-0.976, 2.032, 17.739], [0.664, 9.66, 18.099], [1.47, 2.945, 18.128], [-4.229, 11.774, 18.467], [2.488, 5.388, 18.549], [-1.62, 10.995, 18.652], [-3.204, 8.774, 18.626], [-4.715, 5.101, 19.098], [0.204, 6.738, 19.074], [-2.303, 6.063, 19.451], [-2.92, 2.997, 20.245], [0.034, 3.94, 20.215], [-1.012, 8.895, 20.268], [-5.021, 7.525, 20.263], [2.212, 8.291, 20.28], [-7.28, 5.09, 20.332], [-3.732, 10.361, 21.138]]}}], "notes_on_the_results": {"notes": ["in cells 1 and 2 the two interfaces together are rich in the semiconductor's anions, as the search could choose among a face's endings and add atoms; a real contact with fewer to draw on could have another barrier", "in 1 of its 2 cells the two crystals have mixed, so the interface isn't abrupt: the barrier there is that of the mixed layer found, and not of the contact's own crystal and face, and the interface energy includes the heat of that reaction, as far as this thin cell and short search let it go", "the search could add or remove atoms at the chemical potentials given, as if from a reservoir, and the interface energy includes what that gained; had the two crystals been their only source, with pure elements left over or the alloy's proportions shifted, the same cells would give 0.48 J/m², or less if those elements reacted in turn", "along (001) this ordered alloy is a stack of pure planes, and the search tried only three of each face's four endings, so which parent compound's layer meets the contact, and a surplus of up to a plane, may come from that limit or from only a slight preference"]}, "run_times": ["structure search with the learned potential PET-MAD, 2 runs (113 to 144 atoms): 610 to 737 s each on 16 vCPUs (AMD EPYC).", "r²SCAN relaxation in our DFT code, 2 runs (113 to 144 atoms): 262 to 604 s each on 16 vCPUs (AMD EPYC).", "r²SCAN single point in our DFT code (113 atoms): 1,690 s on 16 vCPUs (AMD EPYC).", "r²SCAN single point in our DFT code (144 atoms): 204 s on 60 vCPUs (AMD EPYC)."]}